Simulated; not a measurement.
{"layers_of": "C6H6", "formula": "C6H6", "series": "Only the coverage changes.", "abbreviations": {"C6H6": "benzene, C6H6"}, "face": "tetragonal MoSi₂(112)", "about": "Part of a network of reactions for the thermal atomic layer deposition of MoSi2 on itself. The slab was cut from the crystal at rev-vdW-DF2's lattice (a = 3.215, c = 7.867 Å), and is 8.3 Å thick, with its lowest 57% of atoms held and Si outermost. In rev-vdW-DF2 it had the lowest surface energy of 19 endings of 9 low-index faces that aren't polar, each in its smallest cell, at chemical potentials midway between those of the film's equilibria with its two neighbouring solids. In rev-vdW-DF2's tests of this slab with Cl, CO and an adatom, a finer k-mesh than the energies' moved an energy of adsorption by up to 0.02 eV (1.8%), a wider cell (where the site was the same) by 0.03 eV (2.3%), and more held layers by 0.09 eV (7.4%), where the percentages are of those energies' mean size. Its outer atoms shift off their symmetric places, in patterns that lie within 0.02 eV a cell of one another. The film is taken to be this form of the crystal, though it may grow in another, or be amorphous.", "method": "Plane-wave PAW DFT in our DFT code. rev-vdW-DF2 made the structures and vibrations, from starts that learned potentials proposed, and r²SCAN+rVV10, optB88-vdW and RPBE are single points on those structures. optB88-vdW is close kin to rev-vdW-DF2, so their agreement shows little. RPBE has no dispersion, so it binds large fragments too weakly, to the slab and to each other. A star marks what is adsorbed. Energies are electronic, with no zero-point energy unless they say so. PET-MAD ran with D3 dispersion. The slab is Mo24Si60, with its lowest 48 atoms held, in a cell of 1.24 nm² by 27.5 Å, with a dipole correction. Its k-mesh is 2×2 shifted for structures and 3×3 for energies, which are extrapolated from a Gaussian smearing of 0.2 eV. Each energy had a search for lower electronic states. rev-vdW-DF2's also tested for a magnet, and the other methods have spin only where it found one. Each layer is the lowest that was found with every copy whole and touching the slab, and with no atom of the slab over about 1.8 Å from its site. It has to repeat with the cell, so an order that doesn't fit is missed. Copies may not come within bonding distance, of about 1.25 single bonds, except by metal, Si or B atoms, or as bare P. Nothing here tests a layer against breaking up, or against a compound of the film. The cell holds only a few copies, and some counts can't pack evenly in it. So where the binding jumps, and by how much, depends on the cell as well as on the ligand. ", "known_errors": ["Against 9 binding energies of H, O and small molecules on Ru, Rh and Ir, derived from measurements, the mean absolute error was 0.33 eV (29% of the mean size) in rev-vdW-DF2, 0.49 (43%) in r²SCAN+rVV10, 0.33 (29%) in optB88-vdW and 0.29 (25%) in RPBE. In rev-vdW-DF2, all of them were too strong. RPBE's error is mostly that of NH₃ and two alkanes, which it binds too weakly or not at all. In rev-vdW-DF2, 7 differences between them of over 0.2 eV (0.61 on average) were 25% off, and 100% had the right sign. So rev-vdW-DF2 missed our pass mark (0.2 eV and 25%, with differences under 50% off and 85% right in sign). Trends between faces are barely tested. No measured case had a halogen, a precursor or a large ligand, or was on Mo or a compound.", "Against the 7 densest layers seen in vacuum on Ru and Rh, the mean absolute error was 0.10 of a layer (17% of the mean size) in rev-vdW-DF2, 0.14 (23%) in r²SCAN+rVV10, 0.10 (17%) in optB88-vdW and 0.08 (14%) in RPBE. Ours end where one more molecule binds by under 30 kT, partly at assumed temperatures, and Cl's and Br's were 56% and 31% too dense in rev-vdW-DF2, though slow sticking may limit the measured ones. Against 2 measured falls of binding with coverage on Ru, the mean absolute error was 0.18 eV (41% of the mean size) in rev-vdW-DF2, 0.15 (34%) in r²SCAN+rVV10, 0.18 (40%) in optB88-vdW and 0.07 (16%) in RPBE. So rev-vdW-DF2 met our pass mark (20% in the layers, and 0.2 eV and 50% in the falls). No measured case was of a large ligand, or on Mo or a compound.", "For 42 random fragments and faces, a search twice as long from another seed differed by 0.010 eV a copy on average over 216 counts (4% of their mean change with coverage), and 0.24 at worst, where no atom of the slab had moved by over 0.8 Å. Where one had, it was 0.037 eV a copy on average over 69 counts (11% of their mean change with coverage), and 0.23 at worst.", "In 54 random cases with no spin in the narrower cells, VASP's r²SCAN+rVV10 gave the changes in a copy's mean energy with coverage within 0.011 eV of this program's on average (2.4% of their mean size), and 0.05 eV at worst."], "search": "At each count the learned potential PET-MAD began 64 to 96 relaxations, of ordered and random arrangements and of changes to the lowest. Another learned potential also ranked the lowest, with short anneals. DFT relaxed up to 5 of each count, and a lower one may exist.", "reaction": "C6H6(g) → C6H6*", "how_to_read": "A further copy's energy is the mean for those added since the row before. Structures have z from the clean slab's highest atom, and leave out H. Distances between copies leave out H.", "clean_face_in_rev-vdW-DF2": {"sides_Å": [[12.86, 0.0], [-3.22, 9.64]], "repeats_of_its_smallest_cell": 6, "work_function_eV": 4.58, "highest_atoms_Å": "Si 4.80 4.79 -1.60; Si 8.02 1.57 -1.60; Si 11.23 4.79 -1.60; Si 1.59 1.57 -1.60; Si 1.59 8.00 -1.60; Si 8.01 8.00 -1.60; Mo 7.24 4.02 -1.16; Mo 10.45 0.81 -1.16; Mo 0.81 4.02 -1.16; Mo 4.02 0.81 -1.16; Mo 4.02 7.24 -1.16; Mo -2.41 7.24 -1.16; Si 6.43 6.37 -0.47; Si 9.65 3.15 -0.47; Si 0.00 6.37 -0.47; Si 3.22 3.15 -0.47; Si 3.21 9.58 -0.47; Si 9.64 9.58 -0.47; Si 5.81 2.31 0.00; Si 5.81 8.74 0.00; Si -0.62 2.31 0.00; Si -0.62 8.74 0.00; Si 2.60 5.52 0.00; Si 9.03 5.52 0.00"}, "layers": [{"copies": 1, "per_nm²": 0.8, "each_further_copy_eV": {"rev-vdW-DF2": -0.87, "r²SCAN+rVV10": -0.94, "optB88-vdW": -0.87, "RPBE": 0.23, "range": "1.17 eV, 161% of their mean size (0.07 eV without RPBE)", "signs": "differ, but only by RPBE's"}, "in_rev-vdW-DF2": {"copies_by_their_bonds": {"C to 1 Si (×2)": 1}, "bonds_to_the_slab_Å": {"C–Si": "2.02"}, "mean_bader_charge_e": -1.0, "work_function_eV": 4.29, "largest_move_of_a_slab_atom_Å": 0.43, "structure_Å": "C 7.71 8.59 2.33; C 8.66 7.63 2.33; C 8.34 6.19 2.09; C 6.91 5.89 2.32; C 5.95 6.85 2.32; C 6.27 8.28 2.10"}}, {"copies": 2, "per_nm²": 1.6, "each_further_copy_eV": {"rev-vdW-DF2": -0.63, "r²SCAN+rVV10": -0.64, "optB88-vdW": -0.67, "RPBE": 0.63, "range": "1.30 eV, 202% of their mean size (0.04 eV without RPBE)", "signs": "differ, but only by RPBE's"}, "mean_of_all_copies_eV": {"rev-vdW-DF2": -0.75, "r²SCAN+rVV10": -0.79, "optB88-vdW": -0.77, "RPBE": 0.43}, "in_rev-vdW-DF2": {"copies_by_their_bonds": {"C to 1 Si (×2)": 2}, "bonds_to_the_slab_Å": {"C–Si": "2.03"}, "to_the_nearest_other_copy_Å": "3.85", "mean_bader_charge_e": -1.01, "work_function_eV": 4.24, "largest_move_of_a_slab_atom_Å": 0.55, "structure_Å": "C 7.56 2.25 2.34; C 8.54 1.32 2.34; C 8.27 -0.13 2.11; C 6.85 -0.48 2.33; C 5.86 0.46 2.31; C 6.13 1.90 2.09; C 1.13 2.24 2.34; C 2.11 1.32 2.34; C 1.84 -0.13 2.11; C 0.42 -0.48 2.33; C -0.57 0.46 2.31; C -0.29 1.90 2.09"}}, {"copies": 3, "per_nm²": 2.4, "mean_of_all_copies_eV": {"r²SCAN+rVV10": 0.9, "optB88-vdW": 0.73, "RPBE": 1.95}, "in_rev-vdW-DF2": {"copies_by_their_bonds": {"C to 1 Si (×2)": 3}, "bonds_to_the_slab_Å": {"C–Si": "1.96 to 2.05"}, "to_the_nearest_other_copy_Å": "3.33", "mean_bader_charge_e": -1.06, "work_function_eV": 4.13, "largest_move_of_a_slab_atom_Å": 0.84, "structure_Å": "C 2.73 2.43 3.16; C 2.26 1.82 1.90; C 2.48 0.29 1.87; C 3.77 -0.13 2.49; C 4.30 0.60 3.50; C 3.68 1.83 3.93; C -3.71 8.86 3.16; C -4.18 8.25 1.89; C -3.95 6.72 1.87; C -2.66 6.30 2.51; C -2.13 7.04 3.51; C -2.77 8.28 3.93; C 5.92 5.67 3.15; C 5.46 5.06 1.88; C 5.68 3.53 1.87; C 6.96 3.11 2.51; C 7.49 3.84 3.52; C 6.86 5.08 3.93"}}, {"copies": 4, "per_nm²": 3.2, "mean_of_all_copies_eV": {"optB88-vdW": 0.75, "RPBE": 2.1}, "in_rev-vdW-DF2": {"copies_by_their_bonds": {"C to 1 Si (×2)": 3, "C to 1 Mo; C to 1 Mo and 1 Si": 1}, "bonds_to_the_slab_Å": {"C–Mo": "2.43 to 2.50", "C–Si": "1.94 to 2.11"}, "to_the_nearest_other_copy_Å": "3.18 to 3.31", "mean_bader_charge_e": -0.95, "work_function_eV": 3.86, "largest_move_of_a_slab_atom_Å": 1.37, "structure_Å": "C 2.46 2.66 3.09; C 2.11 2.03 1.80; C 2.21 0.49 1.86; C 3.42 0.03 2.62; C 3.87 0.76 3.66; C 3.27 2.04 3.99; C 9.56 8.16 3.35; C 8.91 7.57 2.15; C 9.34 6.09 1.93; C 10.77 5.84 2.31; C 11.39 6.57 3.25; C 10.71 7.68 3.88; C 6.03 5.48 3.22; C 5.43 4.84 2.02; C 5.60 3.29 1.99; C 6.79 2.79 2.73; C 7.44 3.54 3.65; C 6.99 4.88 3.96; C 10.90 1.42 3.24; C 10.76 2.22 2.15; C 9.73 1.92 1.14; C 9.16 0.57 1.17; C 9.33 -0.20 2.37; C 10.10 0.24 3.40"}}], "denser_layers": "The search stopped once further copies bound over 3.5 eV more weakly than a lone one on PET-MAD. Beyond 2 in the cell further copies are unbound against C6H6(g) in every method, so those rows are forced packings. A real layer may saturate well before that, or take up more by rebuilding the face further.", "unevenness": "In rev-vdW-DF2 these counts lie above patches of a thinner and a denser layer: 3 (1.57 eV a cell). Either the copies gather into islands, or the denser layer rebuilds the face, or the cell or the search missed a lower arrangement.", "lower_structures": ["In rev-vdW-DF2, with 3 in the cell, a start in which a copy rose out of contact with the slab ended 3.87 eV a cell lower, so that layer is at best metastable."], "whether_the_methods_agree_on_further_copies": {"margin_eV": 0.05, "on_each_member's_sign": {"agree": 0, "disagree": 2}, "on_each_pair's_order": {"agree": 1, "disagree": 0}}, "doubts": ["Some of these results are doubtful; see the notes after them."], "notes_on_the_results": {"doubts": ["With 3, 4 in the cell, atoms of the slab move by up to 1.4 Å, which the listed structures don't show. So those energies include a lifting of atoms or a rebuilding of the face, which wasn't searched for itself. They can lie several eV a cell above the lowest, so no further copy's energy is listed between such a row and the next."]}, "run_times": ["a search for a fragment's layers with the learned potential PET-MAD (132 atoms): 2,319 s on 16 vCPUs (AMD EPYC).", "anneals by molecular dynamics, and relaxations with a learned potential, and not DFT, 4 runs (96 to 132 atoms): 70 to 131 s each on one shared H100.", "relaxations with a learned potential, and not DFT, 4 runs (96 to 132 atoms): 1 to 3 s each on one shared H100.", "rev-vdW-DF2 relaxation of a slab in our DFT code, 16 runs (84 to 132 atoms): 23 to 560 s each on 16 vCPUs (AMD EPYC).", "rev-vdW-DF2 single point on a slab in our DFT code, with a search for lower electronic states, 6 runs (84 to 132 atoms): 18 to 339 s each on 16 vCPUs (AMD EPYC).", "r²SCAN+rVV10 single point on a slab in our DFT code, with a search for lower electronic states, 5 runs (84 to 132 atoms): 121 to 180 s each on 16 vCPUs (AMD EPYC).", "optB88-vdW single point on a slab in our DFT code, with a search for lower electronic states, 5 runs (84 to 132 atoms): 34 to 52 s each on 16 vCPUs (AMD EPYC).", "RPBE single point on a slab in our DFT code, with a search for lower electronic states, 5 runs (84 to 132 atoms): 23 to 50 s each on 16 vCPUs (AMD EPYC)."]}